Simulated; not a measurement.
{"formula": "Sn2TeS3", "space_group": "C2/m", "property": "point defect", "of": {"defect": "interstitial H"}, "method": {"name": "HSE06 supercell at one k-point, with the atoms held where r²SCAN+rVV10 left them after a search in PBEsol, and corrected for its size", "program": "VASP 6.6.1, with our DFT code for the band gap and the permittivities, and pydefect 0.10.1 for the correction", "known_error": "Hydrogen's levels were 0.09 eV from measured ones on average in eight semiconductors."}, "notes": ["Charges from +1 to −1 were calculated, in a supercell of 48 atoms whose images lie 11.8 Å apart. There, at one mean-value k-point, away from Γ, VASP relaxed twelve defect structures with PBEsol, and then, with r²SCAN+rVV10, the best at each charge that the defect held. A relaxation stops, often at its first step in the second functional, once it is predicted to gain under 4 meV more in the first or 8 meV in the second, and that gain is counted. One that runs out of steps may have up to 50 meV left. The size correction (after Kumagai and Oba) uses a static permittivity of 8 to 20 by axis.", "VASP then ran HSE06 on three of the defect's structures and on the perfect cell, with the atoms held. Those are the states that were stable in r²SCAN or might become so, and the hybrid hasn't tested any other charge. The valence-band top is the perfect cell's highest level, moved by r²SCAN's step from its k-point to the true top, and the gap of 1.1 eV is HSE06's by our DFT code. These values leave out spin–orbit coupling, which hardly changes the ground state's gap.", "Only its likeliest places were calculated, so a lower one may have been missed. Only the nearest neighbours are listed, so longer bonds may be left out.", "A shallow level's depth isn't the hybrid's own, since the model takes its mass and permittivity from the study in r²SCAN.", "The remaining notes are on the crystal's structure and ground state.", "Without spin–orbit coupling, a narrow gap in r²SCAN+rVV10 of a compound of Sb, Te, Hg or Tl can be too wide as well as too narrow."], "caution": "Some of these results are doubtful; see the notes after them.", "structure": {"cell": {"a": 12.514, "b": 7.539, "c": 9.026, "beta": 133.59}, "sites": [["Sn", "4g", 0, 0.2456, 0], ["Sn", "4i", 0.2509, 0, 0.4963], ["Te", "4i", 0.4339, 0, 0.1658], ["S", "4i", 0.0287, 0, 0.8306], ["S", "8j", 0.2196, 0.2469, 0.6673]], "relaxed_in": "r²SCAN+rVV10", "starting_structure": "a calculated one from the Open Quantum Materials Database"}, "values": {"host_band_gap_eV": 1.06, "stable_charges": [1, 0], "transition_levels": [{"charges": "+1/0", "above_valence_band_eV": 1.03, "below_conduction_band_eV": 0.03, "kind": "shallow donor"}]}, "ground_state": {"method": "r²SCAN+rVV10", "program": "our DFT code", "energy_above_hull_meV_per_atom": 40, "magnetic_order": "none"}, "notes_on_the_results": {"notes": ["As the Fermi level rises through the gap, the defect's charge goes from +1 to 0. (+1/0) is shallow: no deeper state of its electron was found, and a hydrogen-like model with a calculated band mass of 0.44 free-electron masses binds it by roughly 0.028 eV. No negative state was found to be stable in the gap (though the crossing (+1/−1) lies only 0.23 eV inside the conduction band).", "Counting from the valence-band top, the study from r²SCAN+rVV10's energies, in the same gap, has (+1/0) shallow, about 0.028 eV from the conduction-band bottom by a hydrogen-like model.", "At a charge of +1, it has 1 S at 1.37 Å.", "In HSE06 some of the charge is in a band at a charge of 0, so that state is left out.", "These further numbers aren't settled. A state at a charge of 0 isn't counted, since some of the charge is in a band. If it is counted, then by HSE06's own states, at +1, 0 and −1, (+1/0) lies 0.15 eV below the conduction-band bottom. The energy of so spread an electron depends on the cell. At its one k-point, the perfect crystal's lowest empty level lies 0.05 eV above the conduction-band bottom, and the electron gains up to 0.11 eV by exchange with itself.", "The remaining notes are on the crystal's structure and ground state.", "The crystal's relaxation moved far from the starting structure.", "The crystal's relaxation began in space group P-1 with 12 atoms in the primitive cell, and ended within 0.03 Å of the higher symmetry of space group C2/m."]}, "run_times": {"this_property": ["Our DFT code, r²SCAN single point (12 atoms, 36 k-points): 10 s on 4 vCPUs (AMD EPYC).", "Our DFT code, r²SCAN single point (12 atoms, 5×5×5 k-mesh): 8 s on 16 vCPUs (AMD EPYC).", "Our DFT code, r²SCAN single point with band energies, 2 runs (12 atoms, 80 k-points): 12 s (bands at 53 k-points) and 18 s (bands at 247 k-points) on 16 vCPUs (AMD EPYC).", "Our DFT code, r²SCAN single point with band energies (12 atoms, 4×4×4 k-mesh, bands at 4 k-points): 14 s on 4 vCPUs (AMD EPYC).", "Our DFT code, HSE06 single point with band energies (12 atoms, 4×4×4 k-mesh, bands at 4 k-points): 2.6 min on 32 vCPUs (Intel Xeon).", "Our DFT code, r²SCAN DFPT Γ-point phonons, permittivity and Born charges with their ground state (12 atoms, 80 k-points, further k-points of its own for the field's response): 73 s on 16 vCPUs (AMD EPYC).", "pydefect, finite-size charge corrections, 14 runs: 2 s each on 4 vCPUs, summing to 28 s.", "Its runs, timed or not, include those on the perfect crystal, and the semilocal search for the defect's structures."]}}